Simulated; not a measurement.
{"what": "Modifying a surface, as before an etch: OH replaced by Br, on a rearranged form of amorphous Al₂O₃ with OH", "coverage": "4 exchanges in the cell, which is 3.6 per nm²", "series": "The coverage changes, through 1, 2, 4 and 6 in the cell.", "method": "Plane-wave PAW DFT in our DFT code, with a smooth cutoff centred on 570 eV, a Γ-centred 2×2 mesh, a dipole correction, and Gaussian smearing of 0.02 eV, extrapolated to zero. Slabs and gases were relaxed in r²SCAN+rVV10. RPBE, rev-vdW-DF2 and HSE06 are single points on the r²SCAN+rVV10 structures and lattice, and of those only rev-vdW-DF2 has dispersion. The cell keeps the untreated lattice, so a modified layer can be strained. Energies have no zero-point, thermal or spin–orbit terms, and none is a barrier. Each slab's energy had a search for lower electronic states, spin-polarised ones included (a lighter one in HSE06). Each gas is the lowest of a few shapes, in each functional's own lowest spin, which needn't be the measured ground state.", "starting_surface": "Al₃₆H₁₄O₆₁, over 110.9 Å². The slab was cut from a glass that the learned potential PET-MAD-S 1.6 quenched from the melt, and that r²SCAN+rVV10 relaxed to zero stress. Its lower part is held, and carries three split water molecules. That potential placed the water, and annealed the slab, and r²SCAN+rVV10 then chose among several forms. This is one patch of 1.1 nm² of one glass, whose sites differ from each other and from other patches'. All that, and any count in its name, describes the surface as it was first made. A further search with nothing added, on learned potentials and then in DFT, found a rearranged form, which is the start here. Its energy against the first, in eV a cell, is -0.96 in r²SCAN+rVV10, -0.97 in RPBE and -1.06 in rev-vdW-DF2. Back bonds broken: 7 Al–O. New ones: 8 Al–O. It has 2 fewer OH and 1 more H₂O. Some H has gone into the slab, down to 3.5 Å under the first form's top cation. Atoms other than H, N, O, S and halogens that lie over 1.2 Å from the first places that they best match: 1 Al (up to 1.3 Å). A real surface needn't have this form.", "search": "Basin hopping with short anneals, on the learned potentials PET-MAD-XS and PET-MAD-S (1.6), which have no spin, tried 4,917 structures, with the added atoms on the surface, in its bonds and beneath it. From the lowest, 200 more were tried on another learned potential. The lowest from a search that began on the surface as it was first made was a start and a candidate too. The lowest structures with other added elements were also tried here, first on a learned potential. The surface's own atoms could move, but none was added or lost beyond the exchange, which fixes only the net composition. A structure didn't count if a molecule had come off (but for a hydride that hydrogen bonds hold), if two like added atoms had bonded, if one lay among the held atoms, or if it stood over 6 Å above the starting top. DFT calculated 20 of them and relaxed 7, with PET-MAD-S choosing the optimiser's steps. The lowest in this cell needn't be the real surface's form, nor one that it can reach.", "known_errors": "This surface's values haven't been checked against measurements. On elemental metals, r²SCAN+rVV10 overbound 14 measured adatoms by a mean 12% of their bonds (0.41 eV), and RPBE erred by 5%. Against nine measured enthalpies of reactions among main-group gases, the bare electronic energies were off by a mean 2% (0.16 eV) in r²SCAN+rVV10, 8% in RPBE, 5% in rev-vdW-DF2 and 2% in HSE06. Against four of tungsten's fluorides, which also lack spin–orbit coupling, r²SCAN+rVV10 overbound by a mean 7% (0.9 eV). Removal energies haven't been checked against measurements, and aren't etch rates. They can jump by several eV between coverages, with how well the hole heals. Of about 1,600 whose remaining atoms another calculation also reached, a fifth were over 10% lower with the rest in its lowest known form. RPBE's removal energies can be far below the others'. In one test each on Si, TiN and HfO₂, relaxing the slabs in RPBE at its own volume raised them by 1, 5 and 19% (up to 0.65 eV), which closed under a fifth of that difference. A second search, twice as hard and from another seed, ended over 0.05 eV a cell above or below the first in 3 of 78 plain overlayers, and in 33 of 76 rebuilt layers. Those 33 differed by a median 3% of the mean reaction energy (0.04 eV), and four by over 10%. On the same structures and one k-point, VASP differed from our DFT code by a mean 0.7% in both 173 reaction energies (0.01 eV) and 100 removal energies (0.03 eV). Lower structures can still have been missed. A rebuilt layer's shift of levels depends on the structure that its search ended in, which all the methods share. In 76 such layers a second search moved it by a mean 22% (0.24 eV) in r²SCAN+rVV10, and by up to 2 eV, with a change of sign. It moved 78 plain overlayers' shifts by a mean 4%, and seven of those by 0.05 to 0.5 eV.", "lowest_structure_in_r²SCAN+rVV10": "Back bonds broken in the cell, besides those of the atoms that were exchanged: 7. Added atoms that lie beneath a neighbour: 0. Atoms other than H, N, O, S and halogens that lie over 1.2 Å from the starting places that they best match: 1 Al (up to 1.3 Å). New bonds among the surface's own atoms: 7 Al–O. These changes count from the rearranged start. Of the back bonds of the surface as it was first made it breaks fewer (3), so some may only undo that rearrangement. New bonds to the starting surface's terminal groups aren't counted, though those can take part. The starting surface had 1 H₂O more.", "reaction_energies_eV (negative is downhill)": [{"reaction": "OH(surface) + HBr(g) → Br(surface) + H₂O(g)", "mean_from_the_starting_surface": {"r²SCAN+rVV10": -0.15, "RPBE": -0.13, "rev-vdW-DF2": -0.08, "HSE06": -0.21}, "methods_on_its_sign": "they agree", "mean_from_2_to_4_in_the_cell": {"r²SCAN+rVV10": -0.07, "RPBE": -0.24, "rev-vdW-DF2": -0.1, "HSE06": -0.09}}, {"reaction": "OH(surface) + 1/2 Br₂(g) → Br(surface) + 1/2 O₂(g) + 1/2 H₂(g)", "mean_from_the_starting_surface": {"r²SCAN+rVV10": 1.81, "RPBE": 1.76, "rev-vdW-DF2": 1.9, "HSE06": 1.86}, "methods_on_its_sign": "they agree"}], "taking_off_an_atom": {"about": "The energy to take one atom of the surface into the gas, alone or with ligands from within 5 Å. PET-MAD-S ranked up to 12 unlike atoms that have enough within that reach, mostly with only their own and the nearest others, and DFT relaxed what the easiest of those left behind. That had no further search, so each value is an upper bound on its reaction's energy in this cell. A lone atom was taken from a modified site. Bonds and moves are net changes, since a like atom can drop into the hole. Only these products were tried.", "from_this_surface": [{"leaves_as": "AlBr₃(g)", "its_unpaired_electrons_in_r²SCAN+rVV10": 0, "energy_eV": {"r²SCAN+rVV10": 6.16, "RPBE": 4.57, "rev-vdW-DF2": 5.69, "HSE06": 5.38}, "methods_on_the_sign": "they agree", "bonds_cut": {"Al–O": 4, "Al–Br": 2}, "net_bonds_gained_by_the_rest": {"Al–O": 1}, "its_ligands": "It had 1 of its 3 ligands, and took 2 from other atoms.", "atoms_tried": 4, "largest_move_of_the_rest_Å": 1.13, "with_the_rest_in_its_lowest_known_form": {"about": "Another calculation reached a lower structure of the remaining atoms, by taking AlBr₃ off the surface with OH replaced by Br (4 in the cell), in another structure of that surface. Getting there from this one may take several hops, which weren't calculated.", "energy_eV": {"r²SCAN+rVV10": 5.52, "RPBE": 4.03, "rev-vdW-DF2": 5.12, "HSE06": 4.72}}}]}, "the_modified_layer": {"about": "All in r²SCAN+rVV10, as means over each group. For the surface's own atoms, two numbers are the values before and after the modification. Bonds are judged by distance. A back bond joins two of the starting surface's atoms, other than H and terminal groups, and counts as broken once it's 25% longer or another atom has gone into it. ICOHP (more negative for a stronger covalent bond, and not a bond energy) and the bond order ICOBI come from our DFT code's own, still provisional projection, and compare only between bonds of the same elements. Bader's charges are left out where their basins are in doubt. Löwdin's depend on the projection, and show only trends.", "added_atoms": [{"atoms": "4 Br, bonded to 1 Al", "height_over_those_Å": 1.78, "Bader_charge_e": -0.8, "Löwdin_charge_e": -0.25, "Br–Al": {"length_Å": 2.298, "ICOHP_eV": -6.72, "ICOBI": 0.86}}], "lowest_and_highest_added_atom_over_the_starting_top_Å": [-1.77, 0.35], "mean_distance_to_the_nearest_like_added_atom_Å": {"Br": 4.47}, "the_surface's_atoms": [{"atoms": "4 Al, bonded to 1 Br of the added atoms", "rise_Å": 0.19, "Bader_charge_e": [2.58, 2.54], "change_of_Löwdin_charge_e": -0.18, "back_bonds_an_atom": {"before": 3.8, "kept": 3.2, "broken": 0.2, "lost_in_the_exchange": 0.2, "new": {"O": 0.2}}, "kept_back_bonds": {"to": "O", "length_Å": [1.821, 1.847], "ICOHP_eV": [-5.59, -5.03], "ICOBI": [0.525, 0.481]}}], "broken_back_bonds_in_the_cell": 7}, "levels_eV": {"about": "The edges are the highest filled and lowest empty levels on the mesh, from the vacuum over the top face. The whole slab's are often states of its untreated back, so the upper half's take only levels with a third or more of their weight above about the starting slab's middle, and can jump by 1 eV or more as a level crosses that share. They are a thin slab's, which may be surface states, and aren't the bulk's ionisation energy or electron affinity.", "edges": {"r²SCAN+rVV10": {"before": {"whole_slab": [-5.89, -1.68], "upper_half": [-5.89, -1.68]}, "after": {"whole_slab": [-7.23, -3.92], "upper_half": [-7.23, -3.07]}}, "HSE06": {"before": {"whole_slab": [-6.72, -1.47], "upper_half": [-6.72, -1.47]}, "after": {"whole_slab": [-7.77, -3.72], "upper_half": [-7.77, -2.99]}}}, "rise_of_the_vacuum_level_over_the_held_atoms'_potential": {"r²SCAN+rVV10": 2.52, "RPBE": 2.44, "rev-vdW-DF2": 2.38, "HSE06": 2.54}}, "other_structures": {"others_that_r²SCAN+rVV10_relaxed_to_within_0.01_to_0.2_eV_a_cell": 1, "some_with_other_sites_or_bonds (which needn't be the next lowest)": [{"r²SCAN+rVV10_energy_above_this_one_eV_a_cell": 1.67, "added_atoms": "3 Br bonded to 1 Al; 1 Br bonded to 2 Al. Broken bonds of the surface's own: 0."}]}, "structure": {"about": "Relaxed in r²SCAN+rVV10, in Cartesian Å, and without its 66 deepest atoms.", "cell": [[10.363, 0.0, 0.0], [-0.074, 10.699, 0.0], [0.0, 0.0, 31.0]], "added": ["Br 6.88 5.71 14.04", "Br 0.35 2.94 13.57", "Br 8.38 9.54 13.57", "Br 3.76 9.72 11.91"], "others": ["H 9.01 7.34 12.62", "H 2.13 3.36 12.02", "O 9.05 6.66 11.93", "Al 7.50 5.65 11.83", "O 7.62 1.80 11.80", "Al 9.37 2.51 11.74", "H 0.81 8.75 11.72", "Al 8.16 0.10 11.69", "H 0.61 5.15 11.55", "O 8.49 4.12 11.37", "O 2.74 3.61 11.31", "O 1.07 7.96 11.24", "O 9.74 0.73 11.17", "O 6.05 4.61 11.13", "O 6.52 7.04 10.85", "Al 6.83 3.08 10.80", "O 3.55 6.39 10.77", "O 6.74 10.01 10.73", "Al 2.80 8.00 10.71", "O 0.79 5.46 10.65", "O 5.28 2.00 10.46", "Al 9.96 6.96 10.38", "Al 5.24 5.92 10.30", "O 0.05 2.92 10.26", "Al 3.60 2.55 10.13", "Al 2.51 5.01 10.09", "O 8.86 8.58 10.00", "Al 7.11 8.41 9.96", "Al 5.74 0.43 9.88", "Al 0.48 1.23 9.79", "Al 9.28 4.15 9.62", "O 2.43 1.40 9.52", "O 0.94 10.22 9.49", "O 8.76 5.91 9.44", "O 7.79 3.09 9.23", "O 3.79 3.97 9.18", "O 2.82 8.53 8.99"]}, "run_times": ["r²SCAN+rVV10 relaxation of the starting surface in our DFT code, with other functionals' single points, 2 runs (111 atoms): 386 to 789 s each on 16 vCPUs (AMD EPYC, Intel Xeon).", "r²SCAN+rVV10 relaxations of a gas in our DFT code, with other functionals' single points, 6 runs (2 to 4 atoms): 29 to 800 s each on 8 vCPUs (AMD EPYC).", "r²SCAN+rVV10 relaxations with the treatment undone, in our DFT code (111 atoms): 640 s on 16 vCPUs (Intel Xeon).", "HSE06 single points in our DFT code, from r²SCAN+rVV10's states, 2 runs (103 to 111 atoms): 566 to 1,436 s each on 32 vCPUs (AMD EPYC 9755, Intel Xeon).", "basin hopping on the learned potentials PET-MAD-XS and PET-MAD-S (1.6), 2 runs (107 atoms): 1,287 to 1,418 s each on 16 vCPUs (AMD EPYC, Intel Xeon).", "random changes to structures, with no calculation: 8 s on 4 vCPUs (AMD EPYC).", "relaxations with a learned potential, and not DFT, 3 runs (107 atoms): 1 to 28 s each on one shared H100.", "r²SCAN+rVV10 relaxations of a coverage's candidates in our DFT code, with other functionals' single points (107 atoms): 1,510 s on 16 vCPUs (AMD EPYC).", "r²SCAN+rVV10 relaxations of the surfaces that products leave behind, in our DFT code, with other functionals' single points (103 atoms): 638 s on 16 vCPUs (Intel Xeon)."]}